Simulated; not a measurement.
{"formula": "AgPtAsO6", "space_group": "P-31c", "property": "electric field gradients and quadrupole couplings", "method": {"name": "r²SCAN", "program": "dft", "known_error": "In our tests on 74 crystals, none a known magnet or with a U, 83 quadrupole couplings lay typically 10% from the measured ones, but small ones can be far off, and in four salts with nearly degenerate d orbitals Fe's Mössbauer splittings were mostly 1.6 to 3 times too large."}, "notes": ["The gradients are for atoms at rest. Vzz is the tensor's principal value of largest size. A coupling is the size of eQVzz/h, for the isotope's tabulated quadrupole moment Q (Stone, IAEA, INDC(NDS)-0833, 2021).", "Spin–orbit coupling is left out, which can move the gradients at and beside Pt. In our tests it moved some heavy elements' by next to nothing, and Bi's in Bi₂Se₃ by over half.", "The gradients are those of the magnetic state, whose order, uneven filling of the orbitals or slight distortion can give a site a gradient or an asymmetry that the structure's symmetry forbids. Where it makes a site's atoms differ, the largest is given. An NQR line leaves out the hyperfine field of that order, which would split it.", "The remaining notes are on the crystal's structure and ground state.", "Without a U, r²SCAN can turn an insulating oxide or halide with moments into a metal.", "r²SCAN can give a metal moments that are too large, or that the real one lacks, and can choose the wrong order."], "caution": "Some of these results are doubtful; see the notes after them.", "structure": {"cell": {"a": 5.041, "c": 9.232}, "sites": [["Ag", "2b", 0, 0, 0], ["Pt", "2c", "1/3", "2/3", 0.25], ["As", "2d", "2/3", "1/3", 0.25], ["O", "12i", 0.0185, 0.379, 0.6369]], "relaxed_in": "r²SCAN", "starting_structure": "a calculated one from the Alexandria database"}, "values": {"sites": {"Ag": {"Vzz_1e21_V_per_m2": 0.88, "asymmetry": 0.0}, "Pt": {"Vzz_1e21_V_per_m2": null}, "As": {"Vzz_1e21_V_per_m2": 3.29, "asymmetry": 0.0, "Vzz_axis": "along c", "isotope": "75As", "quadrupole_coupling_size_MHz": 24.8, "highest_NQR_line_MHz": 12.4}, "O": {"Vzz_1e21_V_per_m2": -13.4, "asymmetry": 0.24, "isotope": "17O", "quadrupole_coupling_size_MHz": 8.32, "highest_NQR_line_MHz": 2.47}}}, "ground_state": {"method": "r²SCAN", "program": "dft", "energy_above_hull_meV_per_atom": 60, "magnetic_order": "antiferromagnetic"}, "notes_on_the_results": {"notes": ["In 10²¹ V/m², Vzz comes out as −11.9 (asymmetry 0.00) at Pt. That isn't given as a value, since it's what is left of large parts that cancel, on which our codes have disagreed.", "By Löwdin's projections, As's p orbital along the axis of Vzz holds 0.63 electrons, and the two across it 0.67 each on average. These counts move charge from anions to cations, so they compare only between sites with like neighbours, and to about 0.03 electron. In our tests an imbalance of under 0.2 electron followed the gradient poorly.", "At Ag and O, a coarser mesh of k-points may change the gradient by up to a quarter, or by 0.04 × 10²¹ V/m² where it is small."]}, "run_times": {"this_property": ["r²SCAN single point with electric field gradients, 2 runs (18 atoms, spin-polarised): 41 s (600 k-points) and 78 s (1,183 k-points) on 16 vCPUs (AMD EPYC).", "r²SCAN single point (18 atoms, 600 k-points, spin-polarised): 51 s on 16 vCPUs (AMD EPYC).", "Together these used 45 vCPU-minutes."]}}